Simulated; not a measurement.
{"series": "TaF3*, on the clean faces of conductors", "what_changes": "the face", "about": "These values are gathered from the members' own records, and the series may have further members that aren't given here. A pair of members is compared in the methods that have both. The methods disagree on it if two put it in opposite orders, each by more than any stated margin, and it's otherwise too close to tell if one is within that margin. Signs are counted likewise. A percentage is null where the mean size is within the margin. Agreement between methods doesn't show that they're right.", "quantities": [{"quantity": "the energy of TaF3(g) → TaF3*, in eV", "methods_and_checks": ["Plane-wave PAW DFT. rev-vdW-DF2 made the structures and vibrations, from starts that learned potentials proposed, and r²SCAN+rVV10, optB88-vdW and RPBE are single points on those structures. optB88-vdW is close kin to rev-vdW-DF2, so their agreement shows little, and RPBE has no dispersion, so it binds large fragments too weakly. A star marks what is adsorbed. Each fragment is alone in its cell on a clean face, where a film that grows is crowded and rough. Energies are electronic, with no zero-point energy unless they say so. Against 9 binding energies of H, O and small molecules on Ru, Rh and Ir, derived from measurements, the mean absolute error was 0.33 eV (29% of the mean size) in rev-vdW-DF2, 0.49 (43%) in r²SCAN+rVV10, 0.33 (29%) in optB88-vdW and 0.29 (25%) in RPBE. In rev-vdW-DF2, all of them were too strong. RPBE's error is mostly that of NH₃ and two alkanes, which it binds too weakly or not at all. In rev-vdW-DF2, 7 differences between them of over 0.2 eV (0.61 on average) were 25% off, and 100% had the right sign. So rev-vdW-DF2 missed our pass mark (0.2 eV and 25%, with differences under 50% off and 85% right in sign). Trends between faces are barely tested. No measured case had a halogen, a precursor or a large ligand, or was on Mo or a compound. In all 26 whole reactions that were checked against tabulated enthalpies (of metal halides, carbonyls and RuO₄), all four methods put the way from the gaseous precursor to the film too far uphill, by a mean 1.6 to 1.9 eV a molecule (47% to 57% of the mean size). Their spread doesn't show this error, and how it's shared among the steps is unknown."], "members": [{"member": "Al₃Ta(110)", "rev-vdW-DF2": -3.35, "r²SCAN+rVV10": -3.64, "optB88-vdW": -3.38, "RPBE": -2.39}, {"member": "TaSi₂(10-12)", "note": "In DFT 1 of its 5 starts didn't stay whole, and the lowest of those became TaF2* + F*, so this minimum may be a high and short-lived one, whose energy is no guide to how strongly the face binds it.", "rev-vdW-DF2": -3.09, "r²SCAN+rVV10": -3.44, "optB88-vdW": -3.03, "RPBE": -2.21}, {"member": "ε-TaN(10-11)", "rev-vdW-DF2": -4.88, "r²SCAN+rVV10": -5.39, "optB88-vdW": -4.89, "RPBE": -3.72}], "agreement": {"margin": 0.05, "all methods but RPBE": {"on_each_member's_sign": {"agree": 3, "disagree": 0}, "on_each_pair's_order": {"agree": 3, "disagree": 0}}, "all methods": {"on_each_member's_sign": {"agree": 3, "disagree": 0}, "on_each_pair's_order": {"agree": 3, "disagree": 0}}, "r²SCAN+rVV10 against rev-vdW-DF2": {"on_each_member's_sign": {"agree": 3, "disagree": 0}, "on_each_pair's_order": {"agree": 3, "disagree": 0}, "mean_difference": -0.383, "mean_absolute_difference_as_percent_of_the_mean_size": 10.2, "mean_absolute_difference_in_changes_between_members_as_percent_of_their_mean_size": 12.3}, "optB88-vdW against rev-vdW-DF2": {"on_each_member's_sign": {"agree": 3, "disagree": 0}, "on_each_pair's_order": {"agree": 3, "disagree": 0}, "mean_difference": 0.00667, "mean_absolute_difference_as_percent_of_the_mean_size": 0.9, "mean_absolute_difference_in_changes_between_members_as_percent_of_their_mean_size": 5.0}, "RPBE against rev-vdW-DF2": {"on_each_member's_sign": {"agree": 3, "disagree": 0}, "on_each_pair's_order": {"agree": 3, "disagree": 0}, "mean_difference": 1.0, "mean_absolute_difference_as_percent_of_the_mean_size": 26.5, "mean_absolute_difference_in_changes_between_members_as_percent_of_their_mean_size": 15.6}}}]}